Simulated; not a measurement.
{"formula": "Pu3Au4Zn2", "space_group": "C2/m", "property": "electric field gradients and quadrupole couplings", "method": {"name": "r²SCAN", "program": "dft", "known_error": "These runs use the DFT code's usual PAW data, as the ground state did."}, "notes": ["The gradients are for atoms at rest. Vzz is the tensor's principal value of largest size. A coupling is the size of eQVzz/h, for the isotope's tabulated quadrupole moment Q (Stone, IAEA, INDC(NDS)-0833, 2021). A site's number counts its element's sites in the structure's order.", "Spin–orbit coupling is left out, which can move the gradients at and beside Pu and Au. In our tests it moved some heavy elements' by next to nothing, and Bi's in Bi₂Se₃ by over half.", "The gradients are those of the magnetic state, whose order, uneven filling of the orbitals or slight distortion can give a site a gradient or an asymmetry that the structure's symmetry forbids. Where it makes a site's atoms differ, the largest is given. An NQR line leaves out the hyperfine field of that order, which would split it.", "The remaining notes are on the crystal's structure and ground state.", "A partly filled 5f shell has several states in r²SCAN, and a calculation can end in one that is up to 0.1 eV per atom above the lowest, with another gap and another ranking of the magnetic orders. In our tests, r²SCAN's volumes for metals with moments on plutonium ran from 6% too small to 10% too large.", "The ground state's moments on plutonium are the spins alone, without the orbital moments that spin–orbit coupling brings. The real moments on plutonium, and their order, may be quite different, and in many such metals they vanish.", "DFT can miss strong correlation in the 5f bands of plutonium, so the real states at the Fermi level may be quite different.", "r²SCAN can give a metal moments that are too large, or that the real one lacks, and can choose the wrong order."], "caution": "Some of these results are doubtful; see the notes after them.", "structure": {"cell": {"a": 10.703, "b": 4.614, "c": 8.792, "beta": 117}, "sites": [["Pu", "2a", 0, 0, 0], ["Pu", "4i", 0.3485, 0, 0.322], ["Au", "4i", 0.0767, 0, 0.3994], ["Au", "4i", 0.2849, 0, 0.933], ["Zn", "4i", 0.3572, 0, 0.6872]], "relaxed_in": "r²SCAN", "starting_structure": "a calculated one from the Open Quantum Materials Database"}, "values": {"sites": {"Pu1": {"Vzz_1e21_V_per_m2": null}, "Pu2": {"Vzz_1e21_V_per_m2": null}, "Au1": {"Vzz_1e21_V_per_m2": 28.2, "asymmetry": 0.15, "Vzz_axis": "towards a neighbouring Zn", "isotope": "197Au", "quadrupole_coupling_size_MHz": 373, "highest_NQR_line_MHz": 187}, "Au2": {"Vzz_1e21_V_per_m2": 35.5, "asymmetry": 0.53, "Vzz_axis": "at 86° to its shortest bond (to Zn)", "isotope": "197Au", "quadrupole_coupling_size_MHz": 469, "highest_NQR_line_MHz": 245}, "Zn": {"Vzz_1e21_V_per_m2": 7.61, "asymmetry": 0.19, "isotope": "67Zn", "quadrupole_coupling_size_MHz": 22.4, "highest_NQR_line_MHz": 6.68}}}, "ground_state": {"method": "r²SCAN", "program": "dft", "energy_above_hull_meV_per_atom": 0, "magnetic_order": "antiferromagnetic"}, "notes_on_the_results": {"notes": ["In 10²¹ V/m², Vzz comes out as +18.5 (asymmetry 0.64) at Pu1 and +12.1 (asymmetry 0.22) at Pu2. That isn't given as a value, since the f shell may be partly filled, and this calculation can't be relied on for which of its orbitals are filled.", "By Löwdin's projections in the DFT code, Au1's d orbitals hold 9.61 electrons, and dxy + dx²−y² − (dxz + dyz)/2 − dz² is −0.03, with z along the axis of Vzz; Au2's d orbitals hold 9.58 electrons, and dxy + dx²−y² − (dxz + dyz)/2 − dz² is −0.04, with z along the axis of Vzz. These counts move charge from anions to cations, so they compare only between sites with like neighbours, and to about 0.03 electron. A positive imbalance makes Vzz more positive, but uneven p orbitals, which aren't counted, often outweigh it.", "The gradient at Au1 and Au2 is less sure than the known error says. Those of linear gold(I) were 11 to 38% too small, and those of square-planar gold(III) up to 1.9 mm/s off, most of all where the measured one is near zero.", "At Zn, a coarser mesh of k-points may change the gradient by up to a quarter, or by 0.04 × 10²¹ V/m² where it is small.", "The remaining notes are on the crystal's structure and ground state.", "In its magnetic order, a distortion strains the crystal by up to 0.3% and shifts atoms by up to 0.02 Å, which is averaged out in the structure that is given."]}, "run_times": {"this_property": ["r²SCAN single point with electric field gradients (18 atoms, 528 k-points, spin-polarised): 22 min on 60 vCPUs (Intel Xeon).", "r²SCAN single point with electric field gradients on a coarser k-mesh as a check (18 atoms, 270 k-points, spin-polarised): 5.8 min on 16 vCPUs (Intel Xeon).", "r²SCAN single point (18 atoms, 288 k-points, spin-polarised): 52 min on 16 vCPUs (Intel Xeon).", "Together these used 38 vCPU-hours."]}}